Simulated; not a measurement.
{"material": "Os on InAlAs₂(110)", "family": "semiconductors under one contact", "design": {"semiconductor": "InAlAs2", "face": "(110)", "contact": "Os"}, "name": "Os on InAlAs₂(110)", "semiconductor": "InAlAs2", "semiconductor_face": "(110)", "contact": "Os", "contact_structure": "hcp", "contact_space_group": "P6_3/mmc", "spin": "none, so any magnetic order is left out", "terminating_element": null, "segregated_element": null, "method": "Periodic cells of alternating semiconductor and contact, each with two interfaces and its own orientation of the contact, which takes the strain. The learned potential PET-MAD chose each cell's endings and arrangement. Our DFT code then relaxed all but the semiconductor's middle in r²SCAN (PAW, 480 eV). A barrier joins r²SCAN's Fermi level to the bulk's HSE06 band edges through the electrostatic potential in that middle, with spin–orbit coupling in the valence edge. It and the interface energy are means of the cell's two interfaces. The interface energy is against the bulk semiconductor and the strained contact, whose strain energy is the learned potential's, at the chemical potentials given, which are in the middle of any range that is left free, and against the pure element for any added atoms. That with no reservoir has each cell at the potentials that favour it least, of those that the two crystals allow with the difference between the two mixed elements held as given. A relaxation has settled once its forces are under 0.12 eV/Å and the next step promises under 0.03 eV, or once they are under 0.35 eV/Å and two steps have gained under 0.03 eV.", "check_against_measurements": {"summary": "The calculated electron barriers were compared with 84 published values, for cleanly laid metals and a few silicides on 16 semiconductors, and their difference between two semiconductors under one contact was 0.42 eV off (root mean square), or 0.38 eV without two partly finished cases. Diamond, SiC, GaN and ZnO were then set aside, as their barriers had been 0.6 to 1.2 eV off in separate checks of changing the contact, and on the other eleven it was 0.30 eV off, against 0.58 eV for predicting none, with barriers that were 0.16 eV too low on average, and nearly 0.4 eV on ZnS, ZnTe and CdTe. The difference between two contacts on one III–V crystal was worse than predicting none, and so was that between two nitrides or other such compounds on Si or Ge. On Ge, counting a later comparison, six of the seven contacts that were calculated under 0.35 eV measure 0.49 to 0.60. The ordered alloys, InAs, GaSb, AlSb, AlP, BP, BAs, BeTe, CdSe, the polar faces of CdS, compound contacts on any of these but Si and Ge, hole barriers, interface energies and the effect of changing the face are unchecked.", "properties": {"electron barrier": {"bar": "missed, with an error in a change of 0.42 eV, against a bar of 0.40 and 1.50 for predicting no change, once two partly finished cases are counted", "least_change_taken_as_resolved": "0.45 eV"}}, "failed": {"a barrier's change between two contacts on one III–V crystal": "an error in a change of 0.22 eV, against a bar of 0.40 and 0.17 for predicting no change", "a barrier's change between two nitrides or other such compounds on Si or Ge": "an error in a change of 0.36 eV, against a bar of 0.40 and 0.26 for predicting no change"}}, "notes": ["with one cell, the barrier is that of the arrangement found, and another search could give a different one", "arsenic's chemical potential is against its layers as r²SCAN relaxed them, which lie much further apart than in grey arsenic", "every interface is clean and at 0 K; the search lets the outer 3 to 4 Å of each crystal mix, which for a reactive metal can take up most or all of the contact, as that may be only 11 Å thick", "the search is short and can miss the lowest arrangement, and the barriers have no image lowering or band bending", "the k-mesh is shifted to leave out the zone's centre, so states at a band's very edge aren't sampled; a negative barrier means that the Fermi level lies in the band, and its size is rough", "VASP supplied the band edges' small steps from the k-mesh to the true extrema, and the spin–orbit shift", "the two mixed elements' chemical potentials differ as the energies of formation of InAs and AlAs do, or as nearly as the contact allows", "InAlAs₂ is an ordered crystal, which stands for the alloy with equal parts"], "electron_barrier_eV": 0.08, "hole_barrier_eV": 1.28, "hse06_band_gap_eV": 1.36, "interface_energy_J_per_m2": 1.54, "interface_energy_with_no_reservoir_J_per_m2": 1.6, "values_are": "means over the cells", "cells_without_a_result": 0, "barrier_standard_error_eV": 0.14, "barrier_standard_error_is": "from the 0.14 eV by which such a contact's cells usually scatter", "chemical_potentials_against_the_elements_eV": {"In": -0.37, "Al": -0.85, "As": -0.37, "Os": 0.0}, "cells": [{"contact_face": "(0001)", "contact_strains_percent": [1.2, -0.4], "area_angstrom2": 98.1, "formula": "Al28As54In24Os105", "electron_barrier_eV": 0.08, "hole_barrier_eV": 1.28, "interface_energy_J_per_m2": 1.54, "k_mesh": [4, 2, 1], "largest_force_eV_per_angstrom": 0.092, "relaxation_settled": true, "thickest_mixed_layer_angstrom": 0.0, "contact_atoms": 105, "contact_atoms_over_3.6_angstrom_from_the_semiconductors": 75, "structure_from_the_learned_potential": {"lattice_angstrom": [[-8.311, 0.0, 0.0], [-4.156, -11.803, 0.0], [1.374, 5.902, 42.292]], "species": ["Os", "Os", "Os", "Os", "Os", "Os", "Os", "Os", "Os", "Os", "Os", "Os", "Os", "Os", "Os", "Os", "Os", "Os", "Os", "Os", "Os", "Os", "Os", "Os", "Os", "Os", "Os", "Os", "Os", "Os", "As", "As", "As", "As", "Al", "Al", "As", "Al", "Al", "In", "As", "As", "As", "As", "In", "In", "In", "Al", "Al", "Al", "Al", "As", "As", "As", "As", "As", "As", "As", "As", "In", "In", "In", "In", "Al", "As", "Al", "As", "Al", "As", "Al", "As", "As", "As", "As", "As", "In", "In", "In", "In", "Al", "As", "Al", "As", "Al", "As", "Al", "As", "As", "As", "As", "As", "In", "In", "In", "In", "Al", "As", "Al", "As", "Al", "As", "Al", "As", "As", "As", "As", "As", "In", "In", "In", "In", "Al", "Al", "As", "Al", "Al", "As", "As", "As", "In", "In", "As", "As", "As", "As", "In", "In", "Al", "Al", "Al", "Al", "As", "As", "As", "As", "As", "Os", "Os", "Os", "Os", "Os", "Os", "Os", "Os", "Os", "Os", "Os", "Os", "Os", "Os", "Os", "Os", "Os", "Os", "Os", "Os", "Os", "Os", "Os", "Os", "Os", "Os", "Os", "Os", "Os", "Os", "Os", "Os", "Os", "Os", "Os", "Os", "Os", "Os", "Os", "Os", "Os", "Os", "Os", "Os", "Os", "Os", "Os", "Os", "Os", "Os", "Os", "Os", "Os", "Os", "Os", "Os", "Os", "Os", "Os", "Os", "Os", "Os", "Os", "Os", "Os", "Os", "Os", "Os", "Os", "Os", "Os", "Os", "Os", "Os", "Os"], "cartesian_positions_angstrom": [[-6.232, -1.803, -15.823], [-3.461, -1.815, -15.806], [-9.004, -1.815, -15.804], [-10.388, -8.882, -15.791], [-7.613, -4.168, -15.777], [-4.851, -4.168, -15.778], [-7.61, -8.894, -15.769], [-4.854, -8.894, -15.769], [-9.004, -11.254, -15.773], [-6.232, -6.549, -15.759], [-11.771, -11.254, -15.773], [-6.233, -11.264, -15.757], [-9.013, -6.522, -15.735], [-3.451, -6.523, -15.736], [-2.077, -4.18, -15.736], [-6.228, -3.387, -13.689], [-4.866, -1.049, -13.673], [-2.076, -1.072, -13.671], [-7.596, -1.049, -13.672], [-7.602, -10.478, -13.667], [-4.862, -10.479, -13.668], [-3.486, -3.364, -13.664], [-8.973, -3.364, -13.664], [-4.891, -5.732, -13.65], [-6.23, -8.152, -13.656], [-7.571, -5.732, -13.648], [-3.503, -8.123, -13.642], [-8.959, -8.122, -13.642], [-10.386, -10.507, -13.64], [-10.388, -5.745, -13.514], [-10.388, -8.929, -11.792], [-6.233, -0.292, -11.72], [-2.075, -3.992, -11.727], [-6.233, -4.873, -11.665], [-3.704, -6.54, -11.621], [-8.762, -6.539, -11.62], [-6.231, -10.004, -11.605], [-3.464, -0.538, -11.598], [-0.688, -0.54, -11.598], [-6.228, -2.996, -9.614], [-8.371, -1.421, -9.346], [-4.083, -1.421, -9.344], [-8.356, -7.149, -9.266], [-4.1, -7.149, -9.266], [-6.228, -8.665, -9.338], [-2.072, -3.054, -9.199], [-10.385, -8.798, -9.123], [-8.357, -0.039, -7.286], [-4.106, -0.038, -7.286], [-8.258, -5.845, -7.205], [-4.209, -5.845, -7.204], [-6.233, -4.46, -7.357], [-6.231, -10.416, -7.348], [-10.387, -10.561, -7.259], [-2.077, -4.639, -7.187], [-8.311, -7.249, -5.194], [-4.156, -7.249, -5.194], [-4.156, -1.348, -5.194], [-8.311, -1.348, -5.194], [-10.389, -8.852, -5.194], [-6.233, -8.852, -5.194], [-6.233, -2.951, -5.194], [-2.078, -2.951, -5.194], [-8.311, -5.901, -3.117], [-10.389, -10.455, -3.117], [-4.156, -5.901, -3.117], [-6.233, -10.455, -3.117], [-4.156, 0.0, -3.117], [-6.233, -4.554, -3.117], [0.0, 0.0, -3.117], [-2.078, -4.554, -3.117], [-8.311, -7.249, -1.039], [-4.156, -7.249, -1.039], [-4.156, -1.348, -1.039], [-8.311, -1.348, -1.039], [-10.389, -8.852, -1.039], [-6.233, -8.852, -1.039], [-6.233, -2.951, -1.039], [-2.078, -2.951, -1.039], [-8.311, -5.901, 1.039], [-10.389, -10.455, 1.039], [-4.156, -5.901, 1.039], [-6.233, -10.455, 1.039], [-4.156, 0.0, 1.039], [-6.233, -4.554, 1.039], [0.0, 0.0, 1.039], [-2.078, -4.554, 1.039], [-8.311, -7.249, 3.117], [-4.156, -7.249, 3.117], [-4.156, -1.348, 3.117], [-8.311, -1.348, 3.117], [-10.389, -8.852, 3.117], [-6.233, -8.852, 3.117], [-6.233, -2.951, 3.117], [-2.078, -2.951, 3.117], [-8.311, -5.901, 5.194], [-10.389, -10.455, 5.194], [-4.156, -5.901, 5.194], [-6.233, -10.455, 5.194], [-4.156, 0.0, 5.194], [-6.233, -4.554, 5.194], [0.0, 0.0, 5.194], [-2.078, -4.554, 5.194], [-4.139, -1.382, 7.265], [-8.329, -1.381, 7.266], [-4.156, -7.232, 7.283], [-8.314, -7.232, 7.284], [-10.392, -8.811, 7.217], [-6.236, -8.832, 7.27], [-6.235, -2.972, 7.279], [-2.08, -2.997, 7.283], [-4.113, 0.054, 9.254], [-8.366, 0.055, 9.255], [-10.395, -10.529, 9.212], [-4.112, -5.939, 9.384], [-8.363, -5.941, 9.385], [-6.238, -4.664, 9.357], [-6.239, -10.367, 9.417], [-2.081, -4.521, 9.455], [-6.235, -2.879, 11.202], [-10.389, -8.982, 11.253], [-8.26, -1.235, 11.332], [-4.205, -1.236, 11.332], [-4.088, -7.35, 11.419], [-8.38, -7.348, 11.423], [-2.078, -2.748, 11.431], [-6.236, -8.918, 11.679], [-3.474, -6.461, 13.669], [-9.005, -6.454, 13.67], [-4.605, -0.631, 13.689], [-7.874, -0.629, 13.691], [-2.087, -4.141, 13.665], [-6.244, -10.779, 13.741], [-6.244, -6.195, 13.793], [-10.402, -9.894, 13.799], [-6.244, -3.017, 13.872], [-6.24, 0.158, 15.588], [-6.24, -4.603, 15.71], [-4.811, -2.215, 15.715], [-7.673, -2.216, 15.715], [-3.427, 0.173, 15.724], [-0.743, 0.173, 15.726], [-2.086, -2.246, 15.736], [-8.984, -9.26, 15.734], [-10.397, -6.969, 15.749], [-3.498, -9.26, 15.736], [-9.029, -4.57, 15.742], [-3.452, -4.572, 15.743], [-7.609, -6.947, 15.749], [-4.875, -6.947, 15.75], [-6.24, -9.285, 15.761], [-10.397, -10.079, 17.806], [-7.615, -0.62, 17.81], [-4.867, -0.62, 17.811], [-2.085, -5.36, 17.831], [-2.086, -0.645, 17.834], [-9.017, -2.989, 17.84], [-3.465, -2.99, 17.841], [-7.624, -5.348, 17.845], [-4.858, -5.348, 17.845], [-7.624, -10.066, 17.849], [-4.859, -10.065, 17.849], [-6.242, -2.978, 17.863], [-9.012, -7.714, 17.878], [-3.471, -7.714, 17.878], [-6.242, -7.703, 17.896], [-6.243, 0.156, 20.012], [-0.698, 0.149, 20.014], [-7.63, -2.199, 20.015], [-3.476, 0.149, 20.015], [-2.087, -2.207, 20.027], [-9.014, -4.565, 20.026], [-4.856, -2.199, 20.016], [-3.471, -4.565, 20.025], [-10.398, -6.923, 20.035], [-6.243, -4.562, 20.019], [-4.854, -6.922, 20.034], [-3.466, -9.297, 20.023], [-7.632, -6.922, 20.034], [-6.243, -9.294, 20.028], [-9.02, -9.297, 20.024], [-10.4, -10.076, 22.184], [-4.856, -10.077, 22.18], [-7.628, -0.626, 22.182], [-7.628, -10.076, 22.182], [-2.086, -0.626, 22.182], [-9.012, -2.984, 22.184], [-4.859, -0.626, 22.182], [-3.472, -2.985, 22.182], [-2.087, -5.344, 22.182], [-6.244, -2.984, 22.18], [-4.858, -5.344, 22.182], [-3.472, -7.715, 22.182], [-7.628, -5.343, 22.182], [-6.242, -7.713, 22.182], [-9.014, -7.713, 22.182], [-6.247, 0.148, 24.35], [-0.702, 0.155, 24.352], [-7.627, -2.199, 24.35], [-3.47, 0.148, 24.348], [-2.09, -2.2, 24.35], [-9.014, -4.563, 24.345], [-4.859, -2.207, 24.337], [-3.475, -4.566, 24.339], [-10.404, -6.923, 24.331], [-6.242, -4.566, 24.338], [-4.859, -6.923, 24.329], [-3.48, -9.298, 24.342], [-7.625, -6.923, 24.33], [-6.237, -9.298, 24.34], [-9.014, -9.295, 24.337]]}, "structure_relaxed_in_r2scan": {"lattice_angstrom": [[-8.311, 0.0, 0.0], [-4.156, -11.803, 0.0], [1.373, 5.898, 42.246]], "species": ["Os", "Os", "Os", "Os", "Os", "Os", "Os", "Os", "Os", "Os", "Os", "Os", "Os", "Os", "Os", "Os", "Os", "Os", "Os", "Os", "Os", "Os", "Os", "Os", "Os", "Os", "Os", "Os", "Os", "Os", "As", "As", "As", "As", "Al", "Al", "As", "Al", "Al", "In", "As", "As", "As", "As", "In", "In", "In", "Al", "Al", "Al", "Al", "As", "As", "As", "As", "As", "As", "As", "As", "In", "In", "In", "In", "Al", "As", "Al", "As", "Al", "As", "Al", "As", "As", "As", "As", "As", "In", "In", "In", "In", "Al", "As", "Al", "As", "Al", "As", "Al", "As", "As", "As", "As", "As", "In", "In", "In", "In", "Al", "As", "Al", "As", "Al", "As", "Al", "As", "As", "As", "As", "As", "In", "In", "In", "In", "Al", "Al", "As", "Al", "Al", "As", "As", "As", "In", "In", "As", "As", "As", "As", "In", "In", "Al", "Al", "Al", "Al", "As", "As", "As", "As", "As", "Os", "Os", "Os", "Os", "Os", "Os", "Os", "Os", "Os", "Os", "Os", "Os", "Os", "Os", "Os", "Os", "Os", "Os", "Os", "Os", "Os", "Os", "Os", "Os", "Os", "Os", "Os", "Os", "Os", "Os", "Os", "Os", "Os", "Os", "Os", "Os", "Os", "Os", "Os", "Os", "Os", "Os", "Os", "Os", "Os", "Os", "Os", "Os", "Os", "Os", "Os", "Os", "Os", "Os", "Os", "Os", "Os", "Os", "Os", "Os", "Os", "Os", "Os", "Os", "Os", "Os", "Os", "Os", "Os", "Os", "Os", "Os", "Os", "Os", "Os"], "cartesian_positions_angstrom": [[-6.231, -1.806, -15.819], [-3.463, -1.819, -15.799], [-9.002, -1.82, -15.798], [-10.387, -8.869, -15.805], [-7.619, -4.152, -15.78], [-4.841, -4.153, -15.784], [-7.622, -8.886, -15.748], [-4.843, -8.885, -15.757], [-8.993, -11.25, -15.779], [-6.229, -6.551, -15.768], [-11.776, -11.252, -15.778], [-6.232, -11.255, -15.771], [-9.01, -6.523, -15.729], [-3.451, -6.524, -15.732], [-2.074, -4.174, -15.748], [-6.227, -3.397, -13.701], [-4.871, -1.043, -13.688], [-2.077, -1.058, -13.691], [-7.591, -1.051, -13.687], [-7.587, -10.469, -13.684], [-4.876, -10.475, -13.683], [-3.457, -3.37, -13.676], [-9.006, -3.371, -13.671], [-4.897, -5.717, -13.673], [-6.232, -8.154, -13.663], [-7.566, -5.717, -13.675], [-3.492, -8.13, -13.637], [-8.976, -8.128, -13.636], [-10.383, -10.493, -13.654], [-10.387, -5.723, -13.498], [-10.388, -8.954, -11.785], [-6.233, -0.295, -11.742], [-2.079, -3.963, -11.708], [-6.231, -4.872, -11.675], [-3.747, -6.564, -11.64], [-8.71, -6.566, -11.64], [-6.233, -10.04, -11.589], [-3.458, -0.551, -11.617], [-0.696, -0.552, -11.617], [-6.23, -2.984, -9.627], [-8.372, -1.419, -9.35], [-4.088, -1.418, -9.349], [-8.36, -7.146, -9.27], [-4.103, -7.144, -9.27], [-6.23, -8.661, -9.355], [-2.075, -3.051, -9.183], [-10.388, -8.785, -9.119], [-8.357, -0.037, -7.301], [-4.107, -0.036, -7.301], [-8.256, -5.84, -7.216], [-4.21, -5.84, -7.216], [-6.234, -4.449, -7.35], [-6.232, -10.407, -7.342], [-10.388, -10.551, -7.248], [-2.077, -4.635, -7.17], [-8.311, -7.249, -5.194], [-4.156, -7.249, -5.194], [-4.156, -1.348, -5.194], [-8.311, -1.348, -5.194], [-10.389, -8.852, -5.194], [-6.233, -8.852, -5.194], [-6.233, -2.951, -5.194], [-2.078, -2.951, -5.194], [-8.311, -5.901, -3.117], [-10.389, -10.455, -3.117], [-4.156, -5.901, -3.117], [-6.233, -10.455, -3.117], [-4.156, 0.0, -3.117], [-6.233, -4.554, -3.117], [0.0, 0.0, -3.117], [-2.078, -4.554, -3.117], [-8.311, -7.249, -1.039], [-4.156, -7.249, -1.039], [-4.156, -1.348, -1.039], [-8.311, -1.348, -1.039], [-10.389, -8.852, -1.039], [-6.233, -8.852, -1.039], [-6.233, -2.951, -1.039], [-2.078, -2.951, -1.039], [-8.311, -5.901, 1.039], [-10.389, -10.455, 1.039], [-4.156, -5.901, 1.039], [-6.233, -10.455, 1.039], [-4.156, 0.0, 1.039], [-6.233, -4.554, 1.039], [0.0, 0.0, 1.039], [-2.078, -4.554, 1.039], [-8.311, -7.249, 3.117], [-4.156, -7.249, 3.117], [-4.156, -1.348, 3.117], [-8.311, -1.348, 3.117], [-10.389, -8.852, 3.117], [-6.233, -8.852, 3.117], [-6.233, -2.951, 3.117], [-2.078, -2.951, 3.117], [-8.311, -5.901, 5.194], [-10.389, -10.455, 5.194], [-4.156, -5.901, 5.194], [-6.233, -10.455, 5.194], [-4.156, 0.0, 5.194], [-6.233, -4.554, 5.194], [0.0, 0.0, 5.194], [-2.078, -4.554, 5.194], [-4.14, -1.38, 7.257], [-8.331, -1.379, 7.257], [-4.157, -7.229, 7.276], [-8.314, -7.229, 7.276], [-10.391, -8.81, 7.232], [-6.236, -8.835, 7.289], [-6.236, -2.972, 7.298], [-2.08, -3.001, 7.305], [-4.112, 0.05, 9.269], [-8.364, 0.051, 9.268], [-10.394, -10.526, 9.203], [-4.111, -5.946, 9.401], [-8.364, -5.946, 9.402], [-6.237, -4.66, 9.352], [-6.238, -10.365, 9.418], [-2.082, -4.515, 9.464], [-6.237, -2.875, 11.206], [-10.394, -8.983, 11.251], [-8.261, -1.23, 11.345], [-4.215, -1.229, 11.347], [-4.093, -7.346, 11.434], [-8.382, -7.348, 11.434], [-2.082, -2.74, 11.463], [-6.237, -8.908, 11.696], [-3.468, -6.47, 13.7], [-9.015, -6.477, 13.7], [-4.573, -0.661, 13.725], [-7.911, -0.662, 13.722], [-2.084, -4.17, 13.663], [-6.237, -10.772, 13.762], [-6.243, -6.198, 13.826], [-10.399, -9.871, 13.79], [-6.24, -3.057, 13.871], [-6.244, 0.177, 15.587], [-6.241, -4.594, 15.741], [-4.828, -2.231, 15.724], [-7.661, -2.23, 15.716], [-3.418, 0.18, 15.757], [-0.748, 0.181, 15.76], [-2.083, -2.254, 15.749], [-9.019, -9.272, 15.758], [-10.402, -6.962, 15.776], [-3.467, -9.279, 15.76], [-9.044, -4.575, 15.769], [-3.44, -4.572, 15.769], [-7.599, -6.955, 15.774], [-4.882, -6.944, 15.773], [-6.24, -9.3, 15.787], [-10.4, -10.077, 17.836], [-7.616, -0.627, 17.815], [-4.865, -0.627, 17.816], [-2.085, -5.357, 17.859], [-2.085, -0.652, 17.853], [-9.007, -2.988, 17.834], [-3.473, -2.984, 17.843], [-7.634, -5.354, 17.865], [-4.851, -5.349, 17.864], [-7.633, -10.056, 17.866], [-4.853, -10.058, 17.868], [-6.246, -2.973, 17.891], [-9.012, -7.724, 17.887], [-3.474, -7.724, 17.883], [-6.242, -7.71, 17.905], [-6.241, 0.159, 19.988], [-0.696, 0.154, 19.992], [-7.635, -2.192, 19.993], [-3.477, 0.152, 19.992], [-2.086, -2.201, 19.994], [-9.013, -4.556, 20.013], [-4.856, -2.19, 19.994], [-3.468, -4.558, 20.004], [-10.401, -6.918, 20.009], [-6.241, -4.561, 19.996], [-4.852, -6.919, 20.004], [-3.468, -9.288, 20.004], [-7.634, -6.921, 20.008], [-6.24, -9.288, 20.008], [-9.021, -9.288, 20.007], [-10.4, -10.075, 22.174], [-4.858, -10.076, 22.157], [-7.629, -0.626, 22.166], [-7.629, -10.073, 22.168], [-2.086, -0.63, 22.169], [-9.018, -2.984, 22.161], [-4.86, -0.63, 22.164], [-3.474, -2.985, 22.167], [-2.086, -5.349, 22.172], [-6.244, -2.986, 22.173], [-4.855, -5.348, 22.16], [-3.475, -7.714, 22.165], [-7.625, -5.35, 22.168], [-6.243, -7.714, 22.171], [-9.017, -7.714, 22.165], [-6.249, 0.153, 24.34], [-0.701, 0.159, 24.346], [-7.625, -2.191, 24.337], [-3.466, 0.152, 24.34], [-2.093, -2.191, 24.34], [-9.009, -4.559, 24.338], [-4.862, -2.202, 24.339], [-3.473, -4.56, 24.329], [-10.407, -6.922, 24.328], [-6.239, -4.556, 24.32], [-4.858, -6.917, 24.326], [-3.479, -9.288, 24.331], [-7.623, -6.92, 24.324], [-6.236, -9.287, 24.327], [-9.014, -9.288, 24.322]]}}], "notes_on_the_results": {"notes": ["the search could add or remove atoms at the chemical potentials given, as if from a reservoir, and the interface energy includes what that gained; had the two crystals been their only source, with pure elements left over or the alloy's proportions shifted, the same cells would give 1.60 J/m², or less if those elements reacted in turn"]}, "run_times": ["structure search with the learned potential PET-MAD, 3 runs (158 to 211 atoms): 914 to 1,230 s each on 16 vCPUs (AMD EPYC).", "r²SCAN relaxation in our DFT code (211 atoms): 228 s on 60 vCPUs (Intel Xeon).", "r²SCAN single point in our DFT code (211 atoms): 654 s on 60 vCPUs (Intel Xeon)."]}